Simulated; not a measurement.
{"formula": "Y2Rh3Ga9", "space_group": "Cmcm", "property": "Bader charges", "method": {"name": "r²SCAN, with Bader's analysis of the density", "program": "our DFT code", "known_error": "In our tests on over 100 crystals, our DFT code's and VASP's mean charges of an element differed by 0.01 e in the median, and by about 0.3 e at most, in perchlorates, where our DFT code's match a calculation with all the electrons."}, "notes": ["Sites are numbered by element in the order of the structure's list, and are given only where an element's atoms differ by 0.05 e or more.", "A Bader charge is not an oxidation state: in a salt it's usually smaller, and in an alloy it also counts how the atoms share the space.", "Our own script averages the atoms' charges, and gives any maximum of the density on a bond between two like atoms of a non-metal or metalloid to those atoms.", "Electrons between the atoms, as in an electride, count as an atom's unless the density has a maximum there."], "values": {"mean_charges_e": {"Y": 1.62, "Rh": -1.1, "Ga": 0.01}, "charges_of_unlike_sites_e": {"Ga1": -0.04, "Ga2": 0.08, "Ga3": -0.02, "Ga4": 0.0}, "mean_basin_volumes_Å3": {"Y": 15.2, "Rh": 19.7, "Ga": 15.6}}, "structure": {"cell": {"a": 12.948, "b": 7.5, "c": 9.491}, "sites": [["Y", "8g", 0.1646, 0.1668, 0.25], ["Rh", "4a", 0, 0, 0], ["Rh", "8e", 0.3286, 0, 0], ["Ga", "4c", 0, 0.8719, 0.25], ["Ga", "8f", 0, 0.3352, 0.0657], ["Ga", "8g", 0.104, 0.5592, 0.25], ["Ga", "16h", 0.166, 0.1681, 0.5774]], "relaxed_in": "r²SCAN", "starting_structure": "a calculated one from the Materials Project"}, "ground_state": {"method": "r²SCAN", "program": "our DFT code", "energy_above_hull_meV_per_atom": 0, "magnetic_order": "none"}, "run_times": {"this_property": ["Our DFT code, r²SCAN single point with Bader charges (28 atoms, 192 k-points): 48 s on 16 vCPUs (Intel Xeon)."]}}